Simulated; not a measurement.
{"formula": "La2Ag2O2TeS", "space_group": "P4mm", "property": "dielectric response", "method": {"name": "r²SCAN perturbation theory, at 0 K", "program": "dft"}, "notes": ["The indices and the reflectance, at normal incidence, hold well below the gap and above the vibrations, and the polarisability is by Clausius and Mossotti's relation. A single permittivity is a mean over directions, and the single index and the reflectance follow from the mean electronic permittivity. The principal indices are listed lowest first, and the birefringence is their spread.", "Tensors have x along a and y in the plane of a and b, and a Born tensor is that of the atom at its site's listed position, with a row for each direction of the field. An element's sites are numbered in the structure's order.", "The listed frequencies are harmonic, at Γ and transverse, with each degenerate set given once. Stability away from Γ wasn't calculated.", "The static permittivity is for a cell that keeps its shape, so it leaves out any part from a piezoelectric strain.", "The values leave out spin–orbit coupling.", "The remaining notes are on the crystal's structure and ground state.", "r²SCAN puts Cu's and Ag's filled d levels too high, so such a compound's gap is typically 0.6 to 1.1 eV too narrow, and can close.", "With spin–orbit coupling a gap in r²SCAN is usually too narrow, so it needn't be nearer the real one than the gap without."], "caution": "Some of these results are doubtful; see the notes after them.", "structure": {"cell": {"a": 4.154, "c": 9.546}, "sites": [["Ag", "2c", 0.5, 0, 0], ["La", "1a", 0, 0, 0.3389], ["La", "1b", 0.5, 0.5, 0.589], ["O", "2c", 0.5, 0, 0.4658], ["Te", "1a", 0, 0, 0.7891], ["S", "1b", 0.5, 0.5, 0.1791]], "relaxed_in": "r²SCAN", "starting_structure": "a calculated one from the Open Quantum Materials Database"}, "values": {"static_permittivity": 22.6, "electronic_permittivity": 6.87, "ionic_permittivity": 15.8, "refractive_index": 2.62, "principal_refractive_indices": [2.57, 2.647, 2.647], "birefringence": 0.077, "reflectance_below_the_gap": 0.2, "electronic_polarisability_Å3_per_formula_unit": 26.0, "static_permittivity_tensor": [[25.7, 0, 0], [0, 25.7, 0], [0, 0, 16.6]], "electronic_permittivity_tensor": [[7.01, 0, 0], [0, 7.01, 0], [0, 0, 6.6]], "born_charges_e": [{"site": "Ag", "mean": 1.02, "tensor": [[1.02, 0, 0], [0, 1.21, 0], [0, 0, 0.83]]}, {"site": "La1", "mean": 4.79, "tensor": [[4.7, 0, 0], [0, 4.7, 0], [0, 0, 4.98]]}, {"site": "La2", "mean": 4.62, "tensor": [[4.6, 0, 0], [0, 4.6, 0], [0, 0, 4.67]]}, {"site": "O", "mean": -3.34, "tensor": [[-3.15, 0, 0], [0, -3.28, 0], [0, 0, -3.6]]}, {"site": "Te", "mean": -2.15, "tensor": [[-2.3, 0, 0], [0, -2.3, 0], [0, 0, -1.84]]}, {"site": "S", "mean": -2.63, "tensor": [[-2.8, 0, 0], [0, -2.8, 0], [0, 0, -2.28]]}], "infrared_active_frequencies_cm-1": [40, 77, 82, 97, 120, 129, 146, 178, 218, 284, 409, 434], "permittivity_that_each_adds": [0.27, 2.59, 0.67, 3.95, 0.14, 0.91, 2.04, 0.19, 0.73, 3.44, 0.02, 0.82], "other_optical_frequencies_cm-1": [65, 300], "highest_polar_longitudinal_frequency_cm-1": 518}, "ground_state": {"method": "r²SCAN", "program": "dft", "energy_above_hull_meV_per_atom": 39, "magnetic_order": "none"}, "notes_on_the_results": {"notes": ["The k-mesh may be coarse for the vibrations. It wasn't refined further, since a small error in their forces would change the static permittivity by under 4%.", "Of the 15.8 that the ions add to the mean permittivity, 3.95 comes from the vibration at 97 cm⁻¹ (kinetic energy 61% Ag and 25% S), 3.44 from that at 284 cm⁻¹ (91% O) and 2.59 from that at 77 cm⁻¹ (60% Te, 21% Ag and 18% La). The lowest vibration that adds 0.1 or more is at 40 cm⁻¹ (64% Ag and 32% La), and adds 0.27. The polar vibrations' mean frequency, weighted by what each adds and taken over inverse squares, is 108 cm⁻¹.", "The lowest optical vibration's kinetic energy is 64% Ag and 32% La, and the highest one's 89% O."], "on_the_method": {"known_error": "In our tests against measurements, in r²SCAN, electronic permittivities over 5, in transition metals' compounds, were typically 16% too high (12 crystals), and static ones from 20 to 40 were 16% off (20, mostly measured at room temperature)."}}, "run_times": {"this_property": ["r²SCAN DFPT Γ-point phonons, permittivity and Born charges with their ground state (8 atoms, 100 k-points, further k-points of its own for the field's response): 62 s on 16 vCPUs (Intel Xeon)."]}}